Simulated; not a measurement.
{"formula": "ScCuSn2", "space_group": "Cmcm", "property": "orbital make-up of the electronic states", "method": {"name": "r²SCAN, with Löwdin's projections of the states", "program": "our DFT code", "known_error": "In our tests on 61 crystals, our DFT code and VASP agreed within 0.05 eV on a centre and 1 point on a share nine times in ten, but another choice of orbitals often changes a share by 10 to 60% of itself, and typically moves a centre by 0.1 eV, or by 0.3 for an early metal's d and 0.7 for a metal's p."}, "notes": ["Our DFT code projects the states on free atoms' orbitals, made orthogonal by Löwdin's method, and our own script averages over energy, so counts and shares are approximate.", "A shell's centre is the mean energy of the middle 80% of its filled states, over all its element's atoms, and its marks are the means around their 10% and 90% points. Its count includes its share of the bonds, so a formally empty shell has one too.", "Energies are from the Fermi level, and states are counted down to −12 eV, or −17 for Sc 3d, Sn 5s and Sn 5p. A shell may have gaps between its marks, so its centre is a mean and needn't be a level. Weight in a distant band can pull a mark far out, and the centre too.", "Densities of states are of both spins, and are converged to about 5%, except beside narrow peaks and in dips. Those at the Fermi level are averaged over about 0.1 eV, so beside a steep edge they take in its tail.", "The rest of the states lies in shells that aren't named, such as most elements' outer s, or in no orbital, as between the atoms. Most metals' empty p shells aren't projected on, so their neighbours' counts and shares take in part of that weight.", "The d shell of Sc is wide enough to take in part of the neighbours' states, so its weight in the filled states and at the Fermi level can be too high.", "These states are calculated without spin–orbit coupling, which would split Sn 5p.", "The remaining notes are on the crystal's structure and ground state.", "r²SCAN puts grey tin, the reference for Sn, about 0.1 eV per atom too far below white tin, the metal (against the real difference in Mehl et al., arXiv:2010.07168). So a metal's formation energy can be about 0.1 eV too high for each Sn atom, as our fit to measured intermetallics also finds, with a wide scatter. That changes its energy above the hull only where elemental Sn is a competing phase."], "caution": "The crystal's structure or ground state is in some doubt; see the notes after the results.", "values": {"filled_shells": {"Sc 3d": {"electrons_per_atom": 1.9, "centre_eV": -1.75, "lower_mark_eV": -5.6, "upper_mark_eV": -0.2}, "Cu 3d": {"electrons_per_atom": 9.7, "centre_eV": -3.8, "lower_mark_eV": -4.5, "upper_mark_eV": -2.9}, "Sn 5s": {"electrons_per_atom": 1.5, "centre_eV": -7.87, "lower_mark_eV": -10.5, "upper_mark_eV": -2.4}, "Sn 5p": {"electrons_per_atom": 3.0, "centre_eV": -3.48, "lower_mark_eV": -7.5, "upper_mark_eV": -0.9}}, "states_at_the_fermi_level_per_eV_per_atom": 0.37, "mean_states_per_eV_per_atom_in_ranges_from_the_fermi_level": {"−1.5 to 0 eV": 0.45, "−0.3 to 0 eV": 0.39, "0 to 0.3 eV": 0.37, "0 to 1.5 eV": 0.83}, "shares_at_the_fermi_level_percent": {"Sc 3d": 53, "Sn 5p": 27, "Sn 5s": 8, "Cu 3d": 4, "the rest": 8}, "states_at_the_fermi_level_per_eV_per_atom_of_its_element": {"Sc 3d": 0.8, "Cu 3d": 0.056, "Sn 5s": 0.059, "Sn 5p": 0.2}}, "structure": {"cell": {"a": 3.916, "b": 18.393, "c": 4.771}, "sites": [["Sc", "4c", 0, 0.0991, 0.25], ["Cu", "4c", 0, 0.3286, 0.25], ["Sn", "4c", 0, 0.4613, 0.25], ["Sn", "4c", 0, 0.7356, 0.25]], "relaxed_in": "r²SCAN", "starting_structure": "a guess, made by putting other elements into a known structure and scaling its cell"}, "ground_state": {"method": "r²SCAN", "program": "our DFT code", "energy_above_hull_meV_per_atom": 295, "magnetic_order": "none"}, "notes_on_the_results": {"notes": ["Within 1.5 eV of the Fermi level the density of states, per eV and atom and averaged over about 0.1 eV, is highest (1.61) at the upper end of that range. Within 1.5 eV of the Fermi level it is lowest (0.35) at +0.05 eV.", "The remaining notes are on the crystal's structure and ground state.", "The crystal's relaxation moved far from the starting structure."]}, "run_times": {"this_property": ["Our DFT code, r²SCAN single point with density of states (8 atoms, 648 k-points, 4,046-point k-mesh for the density of states): 42 s on 16 vCPUs (AMD EPYC)."]}}